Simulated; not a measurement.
{"title": "an adsorbed CoF taking F from the terrace, and leaving as CoF₂, on Co(0001) with 1 F on the cell's terrace", "sort": "a metal adatom's uptake of a ligand, and its desorption", "process": "chemical etching, by neutral molecules or atoms in a vacuum, with no ions, light or solvent", "equation": "*CoF + *F → CoF₂(g)", "notation": "A star marks an atom or group that is bound to the metal, and (g) one molecule in the gas. The adatom is written with every ligand that touches it, whether or not that also touches the terrace.", "surface": "Co(0001), with one Co adatom as *CoF, and 1 further F on the terrace in each cell (1.2 per nm²). A learned potential relaxed 240 arrangements, and DFT 3 of the lowest that have just those ligands on the adatom, a further F near it and a whole terrace. The lowest that kept those ligands and the terrace in DFT began the search for paths. But the energies count from a form that r²SCAN+rVV10 puts about 0.19 eV lower. It came from a later check, which compared the minima that DFT had already met with any new ones that a learned potential proposed and DFT relaxed, with the further F at any distance. Another may be lower still.", "series": [{"series": "A metal's adatom takes a ligand from the terrace and desorbs (the element that it takes: F; the atoms of that element that it already has: 1; its other ligands, which are O atoms: 0; the atoms of that element on the cell's terrace: 1)", "what_changes": "the metal and its face", "here": "Co on Co(0001)"}, {"series": "A metal's adatom takes a ligand from the terrace and desorbs (the metal and its face: Co on Co(0001); the atoms of that element that it already has: 1; its other ligands, which are O atoms: 0; the atoms of that element on the cell's terrace: 1)", "what_changes": "the element that it takes", "here": "F"}, {"series": "A metal's adatom takes a ligand from the terrace and desorbs (the metal and its face: Co on Co(0001); the element that it takes: F; its other ligands, which are O atoms: 0; the atoms of that element on the cell's terrace: 1)", "what_changes": "the atoms of that element that it already has", "here": 1}, {"series": "A metal's adatom takes a ligand from the terrace and desorbs (the metal and its face: Co on Co(0001); the element that it takes: F; the atoms of that element that it already has: 1; its other ligands, which are O atoms: 0)", "what_changes": "the atoms of that element on the cell's terrace", "here": 1}], "method": {"slab": "The slab was cut from the bulk crystal, with 4 atomic layers. The lowest 2 are held at the bulk's places. For this record DFT relaxed all but the 32 held atoms of the slab's 67 (Co₆₅F₂), in a periodic cell of 9.85 by 9.85 Å at 120° (0.84 nm²) that is 22.5 Å high.", "dft": "Plane-wave PAW DFT, with a cutoff of 570 eV (around which the plane waves fade out), a 3×3 mesh of k-points shifted from Γ by 0.5 and 0.5 of a step, Gaussian smearing of 0.2 eV and a dipole correction. Each gas is one molecule in a box, at the same cutoff. Structures were converged on r²SCAN+rVV10's own forces, to 0.03 eV/Å unless a doubt says otherwise, by our optimiser, in which a learned potential only chooses the next point. Each energy is then a single point with a search for lower electronic states, magnetic ones included. That search keeps the metal's magnetic order.", "search": "Paths were searched with the potential PET-MAD (PET-MAD-S 1.6, learned from r²SCAN without spin), with D3(BJ) added. From 2 choices of reacting atoms it relaxed 96 poses with the bonds half made, tried to climb from 3 of them to saddles, and drove the bonds from 10 other starts, and found 13 paths, repeats included. The choices were of these sorts: with F pulled along the terrace; with F pulled off the terrace. 5 of the lowest paths were then tried in DFT. The record gives the lowest, preferring those without side reactions. Each saddle has a negative curvature in DFT, and was followed down on both sides. A lower path, or another reaction altogether, may exist. Beside those counts, a second search from 22 new starts, with another learned potential, offered DFT two further paths. The path that is given came from it. Lastly, a learned potential tried 250 hops, turns and uptakes, in search of a lower route, with any minima that the terrace's symmetry or an exchange of like atoms relates taken as one. That gave none.", "zero_point_terms": "They are harmonic, from the vibrations of 9 atoms at and around the reacting bonds, with all the others held.", "warnings": "The optimiser's points go through the program's interface for dynamics, which can warn of a trajectory's energy whenever the search jumps to an unrelated structure. A real change of electronic state at a given structure shows against its single point, and is then listed as a doubt."}, "known_errors": ["This sort of step hasn't been checked against measurements. In a related check of 14 measured bonds of H, O, Cl and I atoms to metals, r²SCAN+rVV10 overbound by a mean 12% (28% in the four with a halogen), where RPBE erred by 5%.", "In 25 such steps whose site and path were searched again, from other seeds and harder, the barrier moved by a mean 0.09 eV (16%). It fell by 0.1 to 0.2 eV in four, and rose by 0.1 to 0.5 eV in six. ", "Energies are electronic ones, extrapolated to no smearing, with no zero-point, thermal or entropy terms and no spin–orbit coupling. They hold for this slab and coverage, and the slab's size wasn't varied for this case.", "The adatom stands for one that a step edge, an ion or earlier etching has supplied, and the cost of making it isn't included. Real metals often etch through a thicker reacted layer, or as dimers and trimers, which weren't calculated."], "doubts": ["The leaving molecule has an open shell, for which semilocal DFT without spin–orbit coupling is less sure. That bears only on the energies to the gas."], "reacting_bonds": {"mechanism_searched": "The adatom binds one more F, which may also stay bound to the terrace. The path ends at the adsorbed CoF₂, if that has a minimum, and the desorption is then given only as an energy.", "bonds_to_form": ["Co65–F67"], "bonds_free_to_break_or_stay": ["Co60–F67", "Co64–F67"]}, "outcome": "One saddle was found on the path. The step's largest rise is from the surface before the step to the products apart. The path's end is barely a minimum, and would hardly last. At the path's end the new ligand is on 3 terrace atoms.", "values": [{"quantity": "barrier", "definition": "The energy of the saddle less that of the surface before the step.", "eV": {"r²SCAN+rVV10": 0.48, "rev-vdW-DF2": 0.4, "RPBE": 0.4}, "agreement": "The slab's 2 methods with dispersion span 0.08 eV, or 17% of r²SCAN+rVV10's value.", "zero_point_term_to_add_eV": {"r²SCAN+rVV10": -0.02}}, {"quantity": "reverse barrier", "definition": "The energy of the saddle less that of the path's end.", "eV": {"r²SCAN+rVV10": 0.02, "rev-vdW-DF2": -0.04, "RPBE": -0.02}, "agreement": "The slab's 2 methods with dispersion lie on both sides of zero, and span 0.06 eV.", "zero_point_term_to_add_eV": {"r²SCAN+rVV10": -0.01}}, {"quantity": "largest rise", "definition": "Each method's own largest rise from one state to a later one, between the reactants and the products, among the states that it calculated. In r²SCAN+rVV10 it's from the surface before the step to the products apart.", "eV": {"r²SCAN+rVV10": 2.98, "rev-vdW-DF2": 2.64, "RPBE": 1.78}, "agreement": "The slab's 2 methods with dispersion span 0.34 eV, or 11% of r²SCAN+rVV10's value.", "zero_point_term_to_add_eV": {"r²SCAN+rVV10": -0.03}}, {"quantity": "reaction energy", "definition": "The energy of the products apart less that of the surface before the step. It's negative where the step releases energy. The surface after was relaxed from this path's end, and may not be in its lowest form.", "eV": {"r²SCAN+rVV10": 2.98, "rev-vdW-DF2": 2.64, "RPBE": 1.78}, "agreement": "The slab's 2 methods with dispersion agree on the sign, and span 0.34 eV, or 11% of r²SCAN+rVV10's value. RPBE, without dispersion, has the same sign as r²SCAN+rVV10.", "zero_point_term_to_add_eV": {"r²SCAN+rVV10": -0.03}}, {"quantity": "reaction energy before anything leaves", "definition": "The energy of the path's end less that of the surface before the step. The path's end may not be the adsorbed product's lowest form.", "eV": {"r²SCAN+rVV10": 0.46, "rev-vdW-DF2": 0.44, "RPBE": 0.42}, "zero_point_term_to_add_eV": {"r²SCAN+rVV10": -0.02}}, {"quantity": "desorption energy of what leaves", "definition": "The energy of the products apart less that of the path's end. It includes the surface's relaxation afterwards, and no barrier to it was searched for. The path's end may not be the adsorbed product's lowest form.", "eV": {"r²SCAN+rVV10": 2.52, "rev-vdW-DF2": 2.2, "RPBE": 1.35}, "agreement": "The slab's 2 methods with dispersion agree on the sign, and span 0.32 eV, or 13% of r²SCAN+rVV10's value. RPBE, without dispersion, has the same sign as r²SCAN+rVV10.", "zero_point_term_to_add_eV": {"r²SCAN+rVV10": -0.01}}, {"quantity": "reaction energy to the lowest adsorbed product found", "definition": "The energy of the lowest adsorbed product of a separate search, to which no path was calculated, less that of the surface before the step. In it the adatom is on 4 terrace atoms, and has F at 1.83 Å (on 1 terrace atom) and F at 1.83 Å (on 1 terrace atom).", "eV": {"r²SCAN+rVV10": 0.29, "rev-vdW-DF2": -0.04, "RPBE": 0.09}}, {"quantity": "desorption energy from the lowest adsorbed product found", "definition": "The energy of the products apart less that of this adsorbed product. No barrier to it was searched for.", "eV": {"r²SCAN+rVV10": 2.69, "rev-vdW-DF2": 2.68, "RPBE": 1.68}, "agreement": "The slab's 2 methods with dispersion agree on the sign, and span 0.01 eV, or 0% of r²SCAN+rVV10's value. RPBE, without dispersion, has the same sign as r²SCAN+rVV10."}], "rate_constants": {"about": "log₁₀ of rates in s⁻¹ over one saddle at one site, by harmonic transition-state theory. Each takes its method's energies, and r²SCAN+rVV10's quantum vibrations of the atoms that the zero-point terms cover, with those under 50 cm⁻¹ raised to that. The spread is that of the methods with dispersion. It isn't the whole error, since tunnelling, other paths, anharmonic motion and the other atoms' entropy are left out. None is given where a barrier is too low for the theory, or from a molecule that the method binds by under 3kT. They haven't been checked against measurements, and aren't rates of growth or etching.", "tables": [{"of": "From the surface before the step over the saddle. The products lie above this saddle, so the whole step can be far slower.", "rates": [{"celsius": 25, "log10_per_second": {"r²SCAN+rVV10": 5.0, "rev-vdW-DF2": 6.3, "RPBE": 6.3}, "spread_in_decades": 1.3}, {"celsius": 250, "log10_per_second": {"r²SCAN+rVV10": 8.4, "rev-vdW-DF2": 9.1, "RPBE": 9.1}, "spread_in_decades": 0.7}, {"celsius": 600, "log10_per_second": {"r²SCAN+rVV10": 10.2, "rev-vdW-DF2": 10.7, "RPBE": 10.7}, "spread_in_decades": 0.5}]}]}, "notes": ["RPBE's values are less sure, since the program warned of the leaving gas (changed orbitals)."], "states": {"about": "All of these are r²SCAN+rVV10's, unless a key names another method. An atom's number is its place in the cell, and a bonded neighbour is any atom within about 1.3 times the sum of the covalent radii, which at a saddle can be a mere contact. Energies count from the surface before the step, with any arriving gas far away. An imaginary wavenumber is from DFT's curvature along a direction that the optimiser's model gave, so its size is a lower limit. Atoms' moments are Hirshfeld's. Where a molecule has no bound empty level, its LUMO is a state of its box. A d band's centre is taken from 10 eV below the Fermi level to 5 eV above. The dipole is the whole cell's, and is positive where its positive end is on top.", "in_order": [{"state": "the surface before the step", "is": "a minimum", "energy_eV": 0.0, "lengths_Å": {"Co65–F67": 3.84, "Co60–F67": 3.24, "Co64–F67": 2.01}, "bonded_neighbours_Å": {"Co60": "9 Co at 2.36 to 2.50", "Co64": "F67 2.01, 9 Co at 2.41 to 2.57", "Co65": "F66 1.73, Co53 2.30, Co54 2.30, Co58 2.31", "F67": "Co64 2.01, Co63 2.03, Co59 2.03"}, "bader_charges_e": {"Co60": 0.0, "Co64": 0.21, "Co65": 0.6, "F67": -0.71}, "moments_muB": {"cell": 117.73, "Co60": 1.82, "Co64": 1.89, "Co65": 2.26, "F67": 0.11}, "work_function_eV": 6.11, "d_band_centres_from_the_fermi_level_eV": {"Co60": -1.78, "Co64": -1.83, "Co65": -1.92}, "cell's_moment_by_method_muB": {"r²SCAN+rVV10": 117.7, "rev-vdW-DF2": 109.2, "RPBE": 110.2}, "dipole_e_Å": -0.44}, {"state": "the path's start", "is": "a minimum", "energy_eV": 0.0, "lengths_Å": {"Co65–F67": 3.84, "Co60–F67": 3.24, "Co64–F67": 2.01}}, {"state": "the saddle", "is": "a saddle", "energy_eV": 0.48, "lengths_Å": {"Co65–F67": 2.3, "Co60–F67": 3.29, "Co64–F67": 2.1}, "angles_deg": {"Co60–F67–Co65": 100, "Co64–F67–Co65": 136}, "imaginary_wavenumber_per_cm": 77, "bonded_neighbours_Å": {"Co60": "9 Co at 2.36 to 2.49", "Co64": "F67 2.10, 9 Co at 2.43 to 2.54", "Co65": "F66 1.74, Co58 2.24, Co59 2.34, Co54 2.50", "F67": "Co63 2.09, Co64 2.10, Co59 2.14"}, "bader_charges_e": {"Co60": 0.0, "Co64": 0.18, "Co65": 0.76, "F67": -0.73}, "moments_muB": {"cell": 117.84, "Co60": 1.82, "Co64": 1.89, "Co65": 2.41, "F67": 0.12}, "work_function_eV": 6.04, "dipole_e_Å": -0.41, "other_bonds_since_the_reactants": "Co59–Co65 formed, and Co53–Co65 parted"}, {"state": "the path's end", "is": "a minimum", "energy_eV": 0.46, "lengths_Å": {"Co65–F67": 2.13, "Co60–F67": 3.34, "Co64–F67": 2.14}, "bonded_neighbours_Å": {"Co60": "9 Co at 2.36 to 2.49", "Co64": "F67 2.14, 9 Co at 2.43 to 2.54", "Co65": "F66 1.74, F67 2.13, Co58 2.25, Co59 2.34, Co54 2.65", "F67": "Co63 2.10, Co65 2.13, Co64 2.14, Co59 2.21"}, "bader_charges_e": {"Co60": -0.01, "Co64": 0.17, "Co65": 0.81, "F67": -0.73}, "moments_muB": {"cell": 117.87, "Co60": 1.82, "Co64": 1.88, "Co65": 2.39, "F67": 0.13}, "work_function_eV": 5.93, "dipole_e_Å": -0.36, "other_bonds_since_the_reactants": "Co59–Co65 formed, and Co53–Co65 parted"}, {"state": "the surface after the step", "is": "a minimum", "bonded_neighbours_Å": {"Co60": "9 Co at 2.39 to 2.46", "Co64": "9 Co at 2.39 to 2.46"}, "bader_charges_e": {"Co60": -0.02, "Co64": -0.02}, "moments_muB": {"cell": 114.56, "Co60": 1.8, "Co64": 1.8}, "work_function_eV": 5.11, "cell's_moment_by_method_muB": {"r²SCAN+rVV10": 114.6, "rev-vdW-DF2": 106.6, "RPBE": 107.5}, "dipole_e_Å": 0.02}, {"state": "the leaving gas", "is": "a molecule of CoF₂", "lengths_Å": {"Co65–F67": 1.71}, "bonded_neighbours_Å": {"Co65": "F66 1.71, F67 1.71", "F67": "Co65 1.71"}, "bader_charges_e": {"Co65": 1.3, "F67": -0.65}, "moments_muB": {"molecule": 3.0, "Co65": 2.65, "F66": 0.17, "F67": 0.17}, "homo_lumo_gap_eV": {"r²SCAN+rVV10": 1.39}}]}, "structures": {"about": "Positions in Å of the reacting groups and the atoms that hold them, with the vacuum along +z. The minima and saddles are r²SCAN+rVV10's. The slab is periodic in its plane, so two bonded atoms may be printed a cell apart.", "the path's start": "Co53 3.69 0.68 11.99; Co54 2.43 2.86 11.98; Co58 4.95 2.83 11.99; Co59 3.64 4.95 12.11; Co60 2.43 7.13 11.97; Co63 6.20 4.96 12.06; Co64 4.92 7.17 12.05; Co65 3.65 2.12 13.78; F66 3.65 2.14 15.51; F67 4.94 5.73 13.46", "the saddle": "Co53 3.68 0.73 12.00; Co54 2.46 2.85 12.04; Co58 4.95 2.77 11.96; Co59 3.61 5.01 12.03; Co60 2.43 7.14 11.97; Co63 6.17 4.95 12.09; Co64 4.92 7.16 12.07; Co65 4.03 3.59 13.84; F66 3.81 3.21 15.52; F67 4.90 5.70 13.58", "the path's end": "Co53 3.69 0.72 11.99; Co54 2.48 2.86 12.05; Co58 4.95 2.77 11.95; Co59 3.61 5.01 12.01; Co60 2.43 7.14 11.97; Co63 6.17 4.95 12.11; Co64 4.92 7.16 12.07; Co65 4.23 3.71 13.86; F66 3.71 3.12 15.41; F67 4.93 5.70 13.64"}, "run_times": ["search for an adatom's site with the learned potential PET-MAD and D3(BJ), 2 runs (67 atoms): 338 to 597 s each on 16 vCPUs (AMD EPYC).", "r²SCAN+rVV10 relaxation, with the learned potential PET-MAD choosing the steps, 8 runs (67 atoms): 616 to 3,723 s each on 16 vCPUs (AMD EPYC, AMD EPYC 9755, Intel Xeon 6975P-C).", "r²SCAN+rVV10 single point, with a search for lower electronic states, 12 runs (64 to 67 atoms): 390 to 1,393 s each on 16 vCPUs (AMD EPYC, AMD EPYC 9755, Intel Xeon, Intel Xeon 6975P-C).", "r²SCAN+rVV10 relaxations of a molecule in the DFT code, from several shapes and spins (3 atoms): 2,466 s on 8 vCPUs (AMD EPYC).", "search for the step's paths with the learned potential PET-MAD and D3(BJ) (67 atoms): 1,516 s on 16 vCPUs (AMD EPYC).", "starts for a second search with the learned potential PET-MAD and D3(BJ) (67 atoms): 326 s on 8 vCPUs (AMD EPYC).", "searches for saddles and their ends with a learned potential, and not DFT, 6 runs (67 atoms): 11 to 46 s each on one shared H100.", "single points on a second search's paths with the learned potential PET-MAD and D3(BJ) (67 atoms): 54 s on 4 vCPUs (AMD EPYC).", "r²SCAN+rVV10 search for saddles and their ends in the DFT code, with the learned potential PET-MAD choosing the steps (67 atoms): 10,356 s on 16 vCPUs (Intel Xeon).", "r²SCAN+rVV10 relaxation, with the learned potential PET-OMat choosing the steps (64 atoms): 611 s on 16 vCPUs (AMD EPYC).", "r²SCAN+rVV10 relaxation of a molecule in the DFT code, with the learned potential PET-MAD choosing the steps, 2 runs (3 atoms): 81 to 251 s each on 8 vCPUs (AMD EPYC, Intel Xeon).", "r²SCAN+rVV10 single point of a molecule in the DFT code, with a search for lower electronic states, 2 runs (3 atoms): 77 to 174 s each on 8 vCPUs (AMD EPYC, Intel Xeon).", "rev-vdW-DF2 single point of a molecule in the DFT code, with a search for lower electronic states (3 atoms): 136 s on 8 vCPUs (Intel Xeon).", "RPBE single point of a molecule in the DFT code, with a search for lower electronic states (3 atoms): 95 s on 8 vCPUs (Intel Xeon).", "rev-vdW-DF2 single point, with a search for lower electronic states, 2 runs (67 atoms): 283 to 381 s each on 16 vCPUs (AMD EPYC 9755).", "RPBE single point, with a search for lower electronic states, 2 runs (67 atoms): 313 to 349 s each on 16 vCPUs (AMD EPYC 9755).", "rev-vdW-DF2 single points on 3 structures in the DFT code, with a search for lower electronic states (67 atoms): 914 s on 16 vCPUs (AMD EPYC 9755).", "RPBE single points on 3 structures in the DFT code, with a search for lower electronic states (67 atoms): 916 s on 16 vCPUs (AMD EPYC 9755).", "r²SCAN+rVV10 force constants by finite differences in the DFT code, 4 runs (64 to 67 atoms): 3,229 to 6,507 s each on 16 vCPUs (AMD EPYC, AMD EPYC 9755, Intel Xeon).", "r²SCAN+rVV10 force constants by finite differences in the DFT code (3 atoms): 679 s on 8 vCPUs (Intel Xeon).", "relaxations with a learned potential, and not DFT (67 atoms): 1 s on one shared H100."]}